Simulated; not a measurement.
{"formula": "NaAgCa2Br6", "space_group": "R3", "property": "spin–orbit splittings at the band edges", "method": {"name": "r²SCAN with spin–orbit coupling", "program": "dft", "known_error": "In our tests on 11 semiconductors with no atom heavier than tellurium, r²SCAN's split-off energies were typically 5% under the measured ones (in Carrier and Wei, arXiv:cond-mat/0403409), while its gaps are usually too narrow, and its spin splittings have had only one test against measurement (Sakano et al., arXiv:1205.3005)."}, "notes": ["The bands, and so the gap, were made self-consistent with spin–orbit coupling, with no atom moved.", "Coordinates of k are in the reciprocal axes of the conventional cell.", "The remaining notes are on the crystal's structure and ground state.", "r²SCAN+rVV10 puts Cu's and Ag's filled d levels too high, so such a compound's gap is typically 1 to 2 eV too narrow, and can close."], "structure": {"cell": {"a": 7.212, "c": 19.768}, "sites": [["Na", "3a", 0, 0, 0], ["Ag", "3a", 0, 0, 0.4996], ["Ca", "3a", 0, 0, 0.1919], ["Ca", "3a", 0, 0, 0.6912], ["Br", "9b", 0.0193, 0.3516, 0.7657], ["Br", "9b", 0.0245, 0.6713, 0.2649]], "relaxed_in": "r²SCAN+rVV10", "starting_structure": "a calculated one from the Alexandria database"}, "values": {"r²SCAN_gap_without_the_coupling_eV": 3.89, "r²SCAN_gap_with_the_coupling_eV": 3.86, "valence_top_at": "near k = (0, 0, 0.38)", "conduction_bottom_at": "Γ", "valence_spin_splitting_meV": 21, "conduction_spin_splitting_meV": 0, "conduction_spin_splitting_coefficient_α_eV_Å": "under 0.05"}, "ground_state": {"method": "r²SCAN+rVV10", "program": "dft", "energy_above_hull_meV_per_atom": 20, "magnetic_order": "none"}, "notes_on_the_results": {"notes": ["Without the coupling, neither edge is a threefold level that lies clear of the other bands, so no split-off energy is given.", "Spins at the valence edge: the band's two branches lie 21 meV apart. The edge lies 0.119 Å⁻¹ from Γ, where time reversal makes them meet, and 20 meV higher than the band there. The mean of the two branches is higher at the edge too, and without the coupling the edge already lies 0.11 Å⁻¹ from Γ. So it has been moved by something besides the splitting, and no linear coefficient describes it. Close to Γ the band's branches part by 2αk, with α of 0.30 eV Å along [0 0 1] and next to nothing across it, which doesn't count as the edge's.", "Spins at the conduction edge: the band's two branches lie within 1 meV of each other. Near Γ they have no splitting that is linear in k, or one with a coefficient under 0.05 eV Å. The fit gives about 0.011, which is too small to be resolved here."]}, "run_times": {"this_property": ["r²SCAN single point, 2 runs (10 atoms): 12 s (50 k-points) and 23 s (5×5×5 k-mesh) on 4 vCPUs (Intel Xeon).", "r²SCAN single point with band energies, 2 runs (10 atoms, 50 k-points): 17 s (bands at 10 k-points) and 25 s (bands at 41 k-points) on 4 vCPUs (Intel Xeon).", "r²SCAN+SOC single point with band energies (10 atoms, 50 k-points, with a search for the band edges over many further k-points): 41 s on 16 vCPUs (Intel Xeon).", "Together these used 16 vCPU-minutes."]}}